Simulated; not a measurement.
{"formula": "In3(PO4)2", "space_group": "I-43d", "property": "point defect", "of": {"defect": "C on O's site", "site": ["O", "16c", 0.214, 0.214, 0.214]}, "method": {"name": "r²SCAN supercell at one k-point, searched from several starting structures in PBEsol, corrected for its size, and set against HSE06's band edges", "program": "VASP 6.6.1, with our DFT code for the band edges and the permittivity, and pydefect 0.10.1 for the correction", "known_error": "Twenty-four acceptors' levels were 0.26 eV from measured ones on average, and mostly too deep; formation energies were 0.5 eV off for Schottky and Frenkel pairs, nearly all in halides, and a like calculation of neutral oxygen vacancies was 0.8 eV off."}, "notes": ["Only the nearest neighbours are listed, so longer bonds may be left out.", "The remaining notes are on the crystal's structure and ground state.", "The gap in r²SCAN is typically 20 to 30% too narrow, by our tests."], "caution": "Some of these results are doubtful; see the notes after them.", "values": {"stable_charges": null, "transition_levels": null, "formation_energy_with_fermi_level_at_valence_band_top_eV": null, "formation_energy_with_fermi_level_in_mid_gap_eV": null}, "structure": {"cell": {"a": 11.165}, "sites": [["In", "24d", 0.2558, 0, 0.25], ["P", "16c", 0.0452, 0.0452, 0.0452], ["O", "16c", 0.214, 0.214, 0.214], ["O", "48e", 0.0376, 0.3812, 0.1263]], "relaxed_in": "r²SCAN", "starting_structure": "a measured one from the Crystallography Open Database"}, "ground_state": {"method": "r²SCAN", "program": "our DFT code", "energy_above_hull_meV_per_atom": 0, "magnetic_order": "none"}, "notes_on_the_results": {"notes": ["Charges from +2 to −2 were calculated, in a supercell of 52 atoms whose images lie 9.7 Å apart. There, at one mean-value k-point, away from Γ, VASP relaxed 16 defect structures with PBEsol, and then, with r²SCAN, the best at each charge that the defect held. A relaxation stops, often at its first step in the second functional, once it is predicted to gain under 4 meV more in the first or 8 meV in the second, and that gain is counted. One that runs out of steps may have up to 50 meV left. The size correction (after Kumagai and Oba) uses a static permittivity of 24. Of two sites it is on the one that is lowest at a charge of −2, by 1.32 eV in PBEsol. Its other charges were started only there, and on another site its levels may differ.", "The band edges are HSE06's, by our DFT code, 4.5 eV apart. Aligned by the mean electrostatic potential, HSE06's valence-band top lies 0.44 eV below r²SCAN's, and its conduction-band bottom 0.28 eV above r²SCAN's, whose gap is 3.76 eV with the supercell's settings. Unless it is said below, a deep level stays put while those edges move, so its depth changes by that edge's shift.", "The defect's levels aren't settled, since at a charge of +2 and +1 the whole cell rearranged. Started from the same rearrangement, the perfect supercell gains nothing that matters in PBEsol, so the rearrangement is the defect's own, and reaches too far for this cell.", "The study goes on without counting those runs of the defect, so none of the numbers below is settled. That leaves no calculated state at a charge of +2 and +1, though one there may be stable. It may lie far lower, so any formation energy below may be far too high, and any charge beyond those that were calculated is a guess. As the Fermi level rises through the gap, the defect's charge goes from 0 to −1, then −2. (0/−1) isn't settled: at a charge of 0, a further hole may well be held like the one before it, but this method can't show by how much. (−1/−2) lies 1.98 eV above the valence-band top and 2.50 eV below the conduction-band bottom: its hole traps itself on and around one C (one with 3 In and 1 P neighbours). That comes from the closed shell's own orbital, counted from the band edge, which avoids the self-interaction that spreads such a carrier. This level moves with that edge, so HSE06's shift is no part of its depth. In our tests a carrier that spreads this far over its neighbours came out 0.2 to 0.3 eV too deep in a cell of the usual size. It isn't known whether the defect can turn positive.", "At a charge of −2, it has 1 P at 1.69 Å, where O had 1 P at 1.57 Å. At a charge of −1 the defect has the trapped hole. 27% of its orbital is on one C, with 34% in all on two In nearby. The C's bond to P, of 1.69 Å, lengthens by 0.04 Å, and its 3 bonds to In, of 2.16 Å, lengthen by between 0.03 and 0.11 Å.", "Formation energy, not settled: 3.23 eV with the Fermi level in mid-gap (5.67 eV or less at the valence-band top and −1.25 eV at the conduction-band bottom), under the conditions of growth that favour the defect most, with chemical potentials, counted from the elements at 0 K, of 0.00 eV for C and −3.21 eV for O, in equilibrium with elemental C, elemental In and solid InP from the Materials Project. Where the energy is below zero, the defect would form until it had moved the Fermi level.", "At a charge of −1 the defect can capture an electron from the conduction-band bottom, which frees 2.50 eV. Its luminescence isn't settled, since its levels aren't, so these numbers are only for information. The atoms then move, by 6.7 amu^½ Å in mass-weighted distance, and give 0.80 eV to phonons, so the emission peaks at 1.70 eV. Of that relaxation, 0.43 eV is the correction for the cell's size, mostly for the ions' polarisation beyond it. The motion and its forces are only those within the cell. By the forces that set off that motion, the phonons' mean energy is 56 meV, and so the Huang–Rhys factor is 14. That makes the band 0.50 eV wide at half its height in the cold, and 0.56 eV at 300 K. The two states' parabolas cross 0.90 eV up, which is the classical barrier to capture without light. Any error in HSE06's gap passes into these energies.", "At a charge of +2 and +1 at least one starting structure didn't settle, or rearranged the whole cell, and is left out.", "These further numbers aren't settled. States at a charge of +2 and +1 aren't counted, since the whole cell rearranged. A state at a charge of 0 isn't counted, since this method can't put a further, loosely held hole on the same footing as the trapped first one. If they are counted, then by r²SCAN's own states, at +2, +1, 0, −1 and −2, without the trapped one, (+2/0) lies 1.43 eV above the valence-band top, (0/−1) lies 1.63 eV above the valence-band top and the uncounted state at a charge of +1 misses being stable by 0.43 eV."]}, "run_times": {"this_property": ["Our DFT code, r²SCAN single point (52 atoms, 3×3×3 k-mesh): 27 s on 4 vCPUs (AMD EPYC).", "Our DFT code, HSE06 single point with band energies (52 atoms, 2×2×2 k-mesh, bands at 1 k-point): 2.1 min on 16 vCPUs (AMD EPYC).", "Our DFT code, r²SCAN single point with band energies (52 atoms, 3×3×3 k-mesh, bands at 4 k-points): 16 s on 16 vCPUs (AMD EPYC).", "Our DFT code, r²SCAN DFPT Γ-point phonons, permittivity and Born charges with their ground state (52 atoms, 3×3×3 k-mesh, further k-points of its own for the field's response): 2.8 min on 16 vCPUs (AMD EPYC).", "pydefect, finite-size charge corrections, 33 runs: 2 to 4 s each on 4 vCPUs (AMD EPYC), summing to 87 s.", "Its runs, timed or not, include those on the perfect crystal, and any on an element, but not those behind its hull of competing phases."]}}